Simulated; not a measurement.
{"formula": "TiPdB", "space_group": "Cmcm", "property": "plasma frequency and Fermi velocity", "method": {"name": "r²SCAN", "program": "The DFT code and BoltzTraP2 26.3.1", "known_error": "In our tests on 28 metals, its plasma frequencies missed the measured ones by 13% in the median and were mostly too high, most of all in the magnets Fe and FeSn, at 1.7 and 2.6 times the measured."}, "notes": ["BoltzTraP2 interpolated the bands from 3184 irreducible k-points. The sums over the Fermi surface are at 300 K, without spin–orbit coupling. The plasma frequency is Drude's, unscreened. All electrons are taken to have one mean free path λ, which isn't calculated. Correlations that make electrons heavier are left out."], "structure": {"cell": {"a": 3.209, "b": 14.651, "c": 3.037}, "sites": [["Ti", "4c", 0, 0.087, 0.25], ["Pd", "4c", 0, 0.3095, 0.25], ["B", "4c", 0, 0.4706, 0.25]], "relaxed_in": "r²SCAN", "starting_structure": "a calculated one from the Alexandria database"}, "values": {"plasma_frequency_eV": 4.91, "rms_fermi_velocity_1e5_m_per_s": 5.01, "resistivity_times_mean_free_path_1e-16_ohm_m2": 11.5, "lowest_plasma_frequency_eV": 2.12, "highest_plasma_frequency_eV": 5.92, "resistivity_times_mean_free_path_along_best_axis_1e-16_ohm_m2": 7.78, "resistivity_times_mean_free_path_along_worst_axis_1e-16_ohm_m2": 40.2}, "ground_state": {"method": "r²SCAN", "program": "dft", "energy_above_hull_meV_per_atom": 75, "magnetic_order": "none"}, "notes_on_the_results": {"notes": ["The plasma frequency is 5.92 eV along a, 5.73 along c and 2.12 along b, with a root mean square of 4.91. On their own k-mesh, these sums have 0.44 states per eV and atom at the Fermi level.", "The resistivity times λ is 7.78 × 10⁻¹⁶ Ω m² along a, 9.38 along c and 40.2 along b, with a harmonic mean of 11.5."]}, "run_times": {"this_property": ["r²SCAN single point with band energies, 4 runs (6 atoms, 640 k-points): from 14 s (bands at 194 k-points) to 16 s (bands at 320 k-points) on 4 vCPUs (AMD EPYC), summing to 62 s.", "r²SCAN single point with band energies, 4 runs (6 atoms, 640 k-points): from 6 s to 11 s (both of those: bands at 1,592 k-points) on 16 vCPUs (AMD EPYC), summing to 35 s.", "BoltzTraP2, band interpolation and Boltzmann transport, 3 runs (6 atoms, 6 bands): from 9 s (194 irreducible k-points) to 16 s (1,224 irreducible k-points) on 4 vCPUs (AMD EPYC), summing to 35 s.", "BoltzTraP2, band interpolation and Boltzmann transport (6 atoms, 6 bands, 3,184 irreducible k-points): 31 s on 32 vCPUs (AMD EPYC).", "Together these used 32 vCPU-minutes."]}}